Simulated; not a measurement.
{"formula": "K5IrO6", "space_group": "C2/m", "property": "magnetic ground state among collinear orders", "method": {"name": "r²SCAN", "program": "The DFT code, and the DFT code for spin–orbit coupling, in r²SCAN's locally collinear form", "known_error": "On insulators without a U in our tests, it told rightly whether a magnet has a net moment or is an antiferromagnet in 124 of 135, missed measured ordered moments by 0.4 μB on average, and gave an order to 9 of 22 that really have none. Its competing phases and elements may have used any of our builds. Put on one zero, their energies agreed within 0.13 meV per atom in nine of ten, but about one magnetic run in fifty ended in another state."}, "notes": ["The moments are spins alone, and a site's is that within a sphere whose radius is about 0.4 of its atom's shortest bond. That holds only a third to three quarters of a 4d or 5d ion's spin.", "A label such as O1 counts that element's sites, in the structure's order.", "The values with spin–orbit coupling rest on a further run, with no atom moved and the spins started along c. All the others leave it out.", "The magnetic orders were compared without spin–orbit coupling, which is strong on Ir, and can change which is lowest."], "caution": "Some of these results are doubtful; see the notes after them.", "values": {"magnetic_order": "antiferromagnetic", "kind_of_order_is_decided_in_this_method": true, "net_moment_μB_per_formula_unit": 0.0, "site_moments_μB": {"Ir": [0.74, -0.74], "O1": [0.09, -0.09], "O2": [0.2, -0.2, 0.08, -0.08]}, "with_spin_orbit": {"sizes_of_spin_moments_μB": {"Ir": 0.65, "O": {"from": 0.08, "to": 0.18}}}, "without_it_on_the_same_k_points": {"sizes_of_spin_moments_μB": {"Ir": 0.74, "O": {"from": 0.08, "to": 0.2}}}, "list_of_orders": [{"order": "parallel spins", "energy_meV_per_magnetic_atom": 0}, {"order": "spins opposed in half of the Ir–Ir pairs at 6.18 Å and none at 6.29 Å", "energy_meV_per_magnetic_atom": 7.0}, {"order": "spins opposed in none of the Ir–Ir pairs at 6.18 Å and all at 6.29 Å", "energy_meV_per_magnetic_atom": 12.0}, {"order": "the ground state's order (spins opposed in none of the Ir–Ir pairs at 6.18 Å and half at 6.29 Å)", "energy_meV_per_magnetic_atom": 13.3}, {"order": "spins opposed in all of the Ir–Ir pairs at 6.18 Å and half at 6.29 Å", "energy_meV_per_magnetic_atom": 17.3}]}, "structure": {"cell": {"a": 6.342, "b": 10.876, "c": 6.154, "beta": 110.34}, "sites": [["K", "2a", 0, 0, 0], ["K", "4g", 0, 0.3312, 0], ["K", "4h", 0, 0.166, 0.5], ["Ir", "2d", 0, 0.5, 0.5], ["O", "4i", 0.3185, 0, 0.6897], ["O", "8j", 0.1892, 0.3743, 0.695]], "relaxed_in": "r²SCAN", "starting_structure": "a calculated one from the Alexandria database"}, "ground_state": {"method": "r²SCAN", "program": "The DFT code, and the DFT code for spin–orbit coupling, in r²SCAN's locally collinear form", "energy_above_hull_meV_per_atom": 0}, "notes_on_the_results": {"notes": ["By their coarse meshes of k-points, the list's energies can be several meV off.", "Spins are parallel out to 6.15 Å, and opposed in half of the Ir–Ir pairs at 6.30 Å and in all at 6.34 Å. The spins form alternating (110) layers, 5.2 Å apart.", "This is the lowest state found from eight collinear starts. The list's distances and energies, per Ir, are from rougher runs with fewer k-points, on the structure relaxed from parallel spins. With the two compared states relaxed and with the full k-points, this state lies 8.6 meV per Ir below parallel spins. The list leaves out further states, from +18.1 up.", "In its magnetic order, a distortion strains the crystal by up to 0.4% and shifts atoms by up to 0.05 Å, which is averaged out in the structure that is given. Before that averaging, Ir has 6 O (2 at 1.90, 2 at 1.91 and 2 at 1.96 Å).", "Without a U, the gap in r²SCAN of a compound with moments on an open d shell can be several times too narrow.", "The two runs' gaps are 0.26 eV with the coupling and 0.21 eV without it. The gap with the coupling is given as it stands, so its difference from the ground state's own gap includes the change of PAW data. The spins' common axis was held where it started, and another may be lower in energy.", "With spin–orbit coupling, Ir's spin density can point many ways within each atom, and r²SCAN has no unique form for that. The run with it takes the locally collinear form, which follows the spin's direction at each point. The gap and Ir's spin can depend strongly on that choice, and on the code. The projected form, which is the DFT code's default and takes only the spin along one axis, tends to give narrower gaps, and the multicollinear form wider ones. None is known to be the most accurate.", "The integral of the spin density's size, whatever its direction, is 1.93 μB per formula unit with the coupling and 2.07 without it."]}}